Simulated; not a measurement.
{"formula": "NaAcRuH6", "space_group": "P3m1", "property": "orbital make-up of the electronic states", "method": {"name": "r²SCAN, with Löwdin's projections of the states", "program": "our DFT code", "known_error": "In our tests on 61 crystals, our DFT code and VASP agreed within 0.05 eV on a centre and 1 point on a share nine times in ten, but another choice of orbitals often changes a share by 10 to 60% of itself, and typically moves a centre by 0.1 eV, or by 0.3 for an early metal's d and 0.7 for a metal's p."}, "notes": ["Our DFT code projects the states on free atoms' orbitals, made orthogonal by Löwdin's method, and our own script averages over energy, so counts and shares are approximate.", "A shell's centre is the mean energy of the middle 80% of its filled states, over all its element's atoms, and its marks are the means around their 10% and 90% points. Its count includes its share of the bonds, so a formally empty shell has one too.", "Energies are from the valence-band top, and states are counted down to −12 eV, or −17 for Ac 6d. A shell may have gaps between its marks, so its centre is a mean and needn't be a level. Weight in a distant band can pull a mark far out, and the centre too.", "The shares of the highest filled and the lowest empty state are means over any states that are degenerate with them. Those within 0.3 eV can differ, since a flatter band nearby can outweigh that state.", "The rest of the states lies in shells that aren't named, such as most elements' outer s, or in no orbital, as between the atoms. Most metals' empty p shells aren't projected on, so their neighbours' counts and shares take in part of that weight.", "The d shell of Ac is wide enough to take in part of the neighbours' states, so its weight in the filled states can be too high.", "The f shell of Ac is empty in the free atom, so its count is mixed in from other states, and its weight in the filled states depends much on the projection.", "r²SCAN puts the empty f levels of Ac too low, so their share of the lowest empty states can be too high.", "The values leave out spin–orbit coupling.", "The remaining notes are on the crystal's structure and ground state.", "The gap in r²SCAN is typically 20 to 30% too narrow, by our tests."], "structure": {"cell": {"a": 5.049, "c": 4.564}, "sites": [["Na", "1a", 0, 0, 0], ["Ac", "1b", "1/3", "2/3", 0.4866], ["Ru", "1c", "2/3", "1/3", 0.1815], ["H", "3d", 0.5028, 0.4972, 0.9699], ["H", "3d", 0.8252, 0.1748, 0.3979]], "relaxed_in": "r²SCAN", "starting_structure": "a calculated one from the Alexandria database"}, "values": {"filled_shells": {"Ac 6d": {"electrons_per_atom": 1.8, "centre_eV": -3.17, "lower_mark_eV": -5.1, "upper_mark_eV": -1.0}, "Ac 5f": {"electrons_per_atom": 0.5, "centre_eV": -2.55, "lower_mark_eV": -4.7, "upper_mark_eV": -0.6}, "Ru 4d": {"electrons_per_atom": 7.4, "centre_eV": -1.41, "lower_mark_eV": -4.6, "upper_mark_eV": -0.2}, "H 1s": {"electrons_per_atom": 1.1, "centre_eV": -3.46, "lower_mark_eV": -5.3, "upper_mark_eV": -2.1}}, "shares_within_0.3_eV_of_the_valence_band_top_percent": {"Ru 4d": 93, "H 1s": 3, "Ac 5f": 1, "Ac 6d": 1, "the rest": 1}, "shares_within_0.3_eV_of_the_conduction_band_bottom_percent": {"Ac 6d": 49, "Ru 4d": 25, "H 1s": 8, "Ac 5f": 6, "the rest": 12}, "shares_of_the_highest_filled_state_percent": {"Ru 4d": 96, "H 1s": 2, "Ac 5f": 1, "the rest": 1}, "shares_of_the_lowest_empty_state_percent": {"Ac 6d": 53, "Ru 4d": 23, "H 1s": 8, "Ac 5f": 5, "the rest": 12}}, "ground_state": {"method": "r²SCAN", "program": "our DFT code", "energy_above_hull_meV_per_atom": 0, "magnetic_order": "none"}, "run_times": {"this_property": ["Our DFT code, r²SCAN single point with density of states (9 atoms, 6×6×6 k-mesh, 2,028-point k-mesh for the density of states): 13 s on 16 vCPUs (Intel Xeon)."]}}